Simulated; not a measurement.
{"formula": "Co2TaAl", "space_group": "P4/mmm", "property": "orbital make-up of the electronic states", "method": {"name": "r²SCAN, with Löwdin's projections of the states", "program": "our DFT code", "known_error": "In our tests on 61 crystals, our DFT code and VASP agreed within 0.05 eV on a centre and 1 point on a share nine times in ten, but another choice of orbitals often changes a share by 10 to 60% of itself, and typically moves a centre by 0.1 eV, or by 0.3 for an early metal's d and 0.7 for a metal's p."}, "notes": ["Our DFT code projects the states on free atoms' orbitals, made orthogonal by Löwdin's method, and our own script averages over energy, so counts and shares are approximate.", "A shell's centre is the mean energy of the middle 80% of its filled states, over all its element's atoms, and its marks are the means around their 10% and 90% points. Its count includes its share of the bonds, so a formally empty shell has one too.", "Energies are from the Fermi level, and states are counted down to −12 eV, or −17 for Ta 5d and Al 3p. A shell may have gaps between its marks, so its centre is a mean and needn't be a level. Weight in a distant band can pull a mark far out, and the centre too.", "Densities of states are of both spins, and are converged to about 5%, except beside narrow peaks and in dips. Those at the Fermi level are averaged over about 0.1 eV, so beside a steep edge they take in its tail.", "The rest of the states lies in shells that aren't named, such as most elements' outer s, or in no orbital, as between the atoms. Most metals' empty p shells aren't projected on, so their neighbours' counts and shares take in part of that weight.", "These states are calculated without spin–orbit coupling, which would split Ta 5d.", "The remaining notes are on the crystal's structure and ground state.", "r²SCAN puts the magnetic metals Cr, Fe and Co too low in energy beside many of their compounds, so one that has been made can seem unstable, most of all where that element is among its competing phases.", "r²SCAN can give a metal moments that are too large, or that the real one lacks, and can choose the wrong order."], "structure": {"cell": {"a": 2.989, "c": 5.908}, "sites": [["Co", "2g", 0, 0, 0.254], ["Ta", "1c", 0.5, 0.5, 0], ["Al", "1d", 0.5, 0.5, 0.5]], "relaxed_in": "r²SCAN", "starting_structure": "a calculated one from the Open Quantum Materials Database"}, "values": {"filled_shells": {"Co 3d": {"electrons_per_atom": 7.8, "centre_eV": -2.39, "lower_mark_eV": -4.2, "upper_mark_eV": -1.0}, "Ta 5d": {"electrons_per_atom": 4.1, "centre_eV": -3.07, "lower_mark_eV": -5.2, "upper_mark_eV": -0.7}, "Al 3p": {"electrons_per_atom": 2.5, "centre_eV": -3.91, "lower_mark_eV": -7.4, "upper_mark_eV": -1.1}}, "states_at_the_fermi_level_per_eV_per_atom": 0.36, "mean_states_per_eV_per_atom_in_ranges_from_the_fermi_level": {"−1.5 to 0 eV": 0.86, "−0.3 to 0 eV": 0.47, "0 to 0.3 eV": 0.35, "0 to 1.5 eV": 0.62}, "shares_at_the_fermi_level_percent": {"Ta 5d": 43, "Co 3d": 34, "Al 3p": 11, "the rest": 11}, "states_at_the_fermi_level_per_eV_per_atom_of_its_element": {"Co 3d": 0.25, "Ta 5d": 0.63, "Al 3p": 0.17}}, "ground_state": {"method": "r²SCAN", "program": "our DFT code", "energy_above_hull_meV_per_atom": 133, "magnetic_order": "ferromagnetic"}, "notes_on_the_results": {"notes": ["Within 1.5 eV of the Fermi level the density of states, per eV and atom and averaged over about 0.1 eV, is highest (1.69) at −1.20 eV. It stays above half of that from −1.43 to −0.83 eV. Within 1.5 eV of the Fermi level it is lowest (0.31) at +0.45 eV.", "The remaining notes are on the crystal's structure and ground state.", "The crystal lies 133 meV per atom above another structure of this formula, one from the Materials Project in space group Fm-3m."]}, "run_times": {"this_property": ["Our DFT code, r²SCAN single point with density of states (4 atoms, 864 k-points, 5,324-point k-mesh for the density of states, spin-polarised): 69 s on 4 vCPUs (Intel Xeon)."]}}